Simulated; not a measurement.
{"formula": "Y2N", "space_group": "P-3m1", "property": "one free layer's structure and bands, and the energy to peel it off the crystal", "method": {"name": "r²SCAN+rVV10", "program": "dft", "known_error": "Layers with moments or a Hubbard U are all but untested against measurement, and in our tests of r²SCAN+rVV10 on others its exfoliation energies lay within the wide scatter of measurements for three crystals and 35% under the one measurement for a fourth, and of gapless layers only graphene has been compared, whose work function it put 0.3 eV too low."}, "notes": ["The layer's values leave out spin–orbit coupling.", "The free layer keeps the order of spins that it has within the crystal, though the crystal as a whole is antiferromagnetic, and no other was tried.", "r²SCAN can give a metal moments that the real one lacks, so the layer's may be false, and so may the bands that it has with them.", "The layer was relaxed with about 14 Å of vacuum between its images, keeping its symmetry, and wasn't tested for distortions or unstable vibrations. Its cell is converged to about 0.3% by its stress, with any steps made between relaxations in fixed cells.", "The space group and the ground state are the bulk crystal's, as are the sizes of the errors in the later notes, though their warnings about the method hold for the layer too."], "caution": "Some of these results are doubtful; see the notes after them.", "structure": {"free_layer": {"layer_group_in_its_standard_setting": "p-3m1", "cell": {"a": 3.489, "b": 3.489, "gamma": 120.0}, "columns": ["element", "x", "y", "height_Å", "moment_within_its_sphere_μB"], "atoms": [["Y", 0.3333, 0.6667, -1.322, 0.25], ["Y", 0.6667, 0.3333, 1.322, 0.25], ["N", 0.0, 0.0, 0.0, -0.01]], "relaxed_in": "r²SCAN+rVV10"}, "bulk_crystal": {"cell": {"a": 3.508, "c": 5.889}, "sites": [["Y", "2d", "1/3", "2/3", 0.2257], ["N", "1a", 0, 0, 0]], "relaxed_in": "r²SCAN+rVV10", "starting_structure": "a calculated one from the Alexandria database"}}, "values": {"exfoliation_energy_meV_per_Å2": 147.5, "exfoliation_energy_meV_per_atom": 524, "layer_band_gap_eV": 0.0, "layer_states_at_fermi_level_per_eV_per_atom": 0.66, "layer_work_function_eV": 3.78, "layer_magnetic_order": "ferromagnetic", "layer_net_moment_μB_per_formula_unit": 2.62, "layer_thickness_between_outermost_nuclei_Å": 2.64, "layer_strain_when_freed_percent": -0.6, "layer_spacing_in_the_crystal_Å": 5.89, "shortest_contact_between_layers_Å": 3.81}, "ground_state": {"method": "r²SCAN+rVV10", "program": "dft", "energy_above_hull_meV_per_atom": 65, "magnetic_order": "antiferromagnetic"}, "notes_on_the_results": {"notes": ["The shortest contact between the crystal's layers is Y–Y, which may be partly a chemical bond, unlike those in the van der Waals crystals of our tests.", "The remaining notes are on the crystal's structure and ground state.", "Only some starts reach its moments, and DFT often gives such a metal moments that the real one lacks, so this one's may not be real."]}, "run_times": {"this_property": ["r²SCAN+rVV10 single point, 4 runs (6 atoms, 1,536 k-points, spin-polarised): 10 s to 1.7 min each on 16 vCPUs, summing to 3.5 min.", "r²SCAN+rVV10 single point, 2 runs (3 atoms, 256 k-points, spin-polarised, cell with vacuum): 14 to 18 s each on 4 vCPUs (Intel Xeon).", "r²SCAN+rVV10 relaxation in a fixed cell, 3 runs (3 atoms, 256 k-points, spin-polarised, cell with vacuum, 4 steps): 6 to 9 s each on 16 vCPUs (Intel Xeon), summing to 22 s.", "r²SCAN+rVV10 single point with band energies (3 atoms, 256 k-points, bands at 168 k-points, spin-polarised, cell with vacuum): 10 s on 16 vCPUs (Intel Xeon).", "Together these used 67 vCPU-minutes."]}}